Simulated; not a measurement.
{"title": "The residual resistivity of CuAl2 (θ phase) with a long-range order of 0.74", "composition, at.%": {"Cu": 33.3, "Al": 66.7}, "the perfect crystal": "CuAl2 (θ phase), I4/mcm (140)", "series": ["The residual resistivity of CuAl2 (θ phase) as it loses its order", "The residual resistivity of aluminides with a long-range order of about 0.75"], "method": "The Kubo–Greenwood formula, summed by our own script on the levels and velocities of plane-wave PAW DFT in VASP 6.6.1, in r²SCAN, PBEsol and LDA, all on structures that PBEsol relaxed at 400 eV on 2×2×2 k-points. Each method has one self-consistent run on each cell, on 8 other inequivalent k-points, at 400 eV, with a Gaussian smearing of 0.1 eV and the PBE PAW datasets Al and Cu. The runs have no spin, and no moments were tried. A periodic cell conducts perfectly by itself, so each one's conductivity, as a mean over directions, was summed with an added scattering rate η of 0.1 to 0.5 eV (a Lorentzian's half width), and fitted to 1/(ρ + aη) + cη. The result is the cells' mean ρ, and the extrapolation is our own. The atoms are at rest, so it leaves out phonons, as well as grain boundaries, surfaces, spin–orbit coupling and localisation beyond the cell.", "structures found by": "Three supercells of different shapes each had 70 Cu and 140 Al sites. In each, 12 random atoms of each element swapped places. The long-range order is 1 less the shares of each element's sites that hold the other, so that 0 is random. Each cell was shaken and relaxed on the learned potential PET-MAD, and PBEsol then relaxed its atoms and its cell. The disorder is frozen in, and wasn't annealed. We didn't calculate whether the crystal would hold so much, or would hold it in this form, so a real film may instead have other defects, clusters or a second phase.", "our tests": "We compared about 680 of our results with about 3 defects for each 100 sites, in PBEsol, with the dilute limit by another method and program, which they needn't match exactly. In hosts with ample carriers, about 530 defects with no spin gave a median of 0.99 times that limit, with four fifths between 0.78 and 1.22 times, and all between 0.3 and 2.5. Another 70 weak scatterers, whose limit is under 5 µΩ·cm, gave 0.8 to 2.3 times, and 34 that were run with spin 0.2 to 1.9. In semimetals and other hosts with few carriers, 46 gave 0.1 to 3.3 times. That leaves out the cases that we call unresolved and ten whose guests lay in another place, and no larger amount was compared. The functionals share these errors, so their spread is no bound on them.", "lab check": "This method narrowly passed its lab check on crystals. r²SCAN (or PBEsol, for three with moments) was off by a factor of 1.32 on average, where our limit for passing is 1.35, against the measured residual resistivities of 21 crystals with 2 to 26% of vacancies or solutes. It gave 0.6 to 1.3 times the measured value, but 3.5 times for one nitride whose perfect crystal is unstable. It put in the right order all ten pairs that differ only in amount, and whose measured values differ by over 20%. None had interstitials or exchanged atoms, and none was of NiAl, TiN, Ru, Mo, Rh or Ir.", "results": {"r²SCAN": {"the residual resistivity, in µΩ·cm": 17.2, "the same from each cell alone, µΩ·cm": [18.0, 14.7, 19.0], "the same from η of 0.2 to 0.6 eV, µΩ·cm": 18.8, "the same for the perfect crystal, which should give zero, µΩ·cm": 0.8, "states at the Fermi level, per eV and atom": 0.31, "the perfect crystal's states there": 0.29, "energy over the perfect crystal, eV per atom": 0.068}, "PBEsol": {"the residual resistivity, in µΩ·cm": 15.3, "the same from each cell alone, µΩ·cm": [16.0, 13.2, 16.8], "the same from η of 0.2 to 0.6 eV, µΩ·cm": 16.7, "the same for the perfect crystal, which should give zero, µΩ·cm": 0.7, "states at the Fermi level, per eV and atom": 0.33, "the perfect crystal's states there": 0.31, "energy over the perfect crystal, eV per atom": 0.069}, "LDA": {"the residual resistivity, in µΩ·cm": 14.7, "the same from each cell alone, µΩ·cm": [15.3, 12.6, 16.1], "the same from η of 0.2 to 0.6 eV, µΩ·cm": 16.0, "the same for the perfect crystal, which should give zero, µΩ·cm": 0.7, "states at the Fermi level, per eV and atom": 0.33, "the perfect crystal's states there": 0.31, "energy over the perfect crystal, eV per atom": 0.071}}, "the methods' range, as % of their mean": 16, "each element's rough share of the states at the Fermi level within the atoms' spheres, in r²SCAN, %": {"Cu": 55, "Al": 45}, "the relaxed cells, in PBEsol": {"density, g/cm³": 4.43, "the perfect crystal's density, g/cm³": 4.49, "swelling over the perfect crystal with as many sites, % by volume (unsure by 0.5 points or more)": 1.3, "the largest principal strain of any cell against the perfect crystal, at equal volumes, % (unsure by up to 2 points)": 1.3, "rms move of the atoms from their sites, Å": 0.22, "shortest and typical distance from an atom of the first element to the nearest of the second, Å": {"Cu–Cu": [2.36, 2.43], "Cu–Al": [2.34, 2.49], "Al–Al": [2.48, 2.69]}}, "the first cell": {"vectors, Å": [[-12.043, -6.074, 4.792], [-6.053, 12.159, -4.857], [-3.042, -9.073, -12.009]], "atoms, Å": [["Al", -6.4, 0.22, -10.72], ["Al", -17.08, -2.07, -9.7], ["Al", -16.1, -7.01, -7.23], ["Al", -16.11, -5.03, -9.73], ["Al", -17.12, -3.89, -7.24], ["Al", -14.22, 1.11, -12.09], ["Al", -13.07, -3.97, -9.69], ["Al", -13.07, -2.14, -12.1], ["Al", -14.14, -1.01, -9.63], ["Al", -12.02, 0.05, -13.3], ["Al", -11.93, 0.13, -10.8], ["Al", -5.07, -8.1, -9.66], ["Al", -9.91, -1.11, -12.02], ["Al", -9.95, 1.1, -14.64], ["Al", -11.11, 2.34, -12.13], ["Al", -14.17, -5.11, -7.28], ["Al", -13.09, -9.91, -4.81], ["Al", -13.05, -8.09, -7.25], ["Al", -14.13, -7.05, -4.79], ["Al", -11.03, -2.2, -9.62], ["Al", -10.06, -7.0, -7.25], ["Al", -10.06, -5.14, -9.66], ["Al", -11.12, -4.01, -7.24], ["Al", -8.36, 1.03, -12.33], ["Al", -7.03, -4.01, -9.62], ["Al", -7.07, -2.09, -12.03], ["Al", -8.09, -5.14, -7.21], ["Al", -13.14, 2.23, -9.56], ["Al", -7.07, -8.07, -7.24], ["Al", -8.15, -7.0, -4.83], ["Al", -5.13, -2.05, -9.56], ["Al", -10.06, 5.11, -12.07], ["Al", -4.02, -5.07, -9.62], ["Al", -5.19, -3.96, -7.18], ["Al", -18.02, 0.17, -8.42], ["Al", -11.15, -8.08, -4.84], ["Al", -16.07, -1.07, -7.11], ["Al", -15.88, 1.02, -9.77], ["Al", -11.43, -9.59, -2.28], ["Al", -14.32, 1.01, -7.17], ["Al", -13.0, -4.01, -4.87], ["Al", -13.06, -2.14, -7.19], ["Al", -14.32, -1.0, -4.91], ["Al", -11.93, 0.02, -8.32], ["Al", -11.14, 4.0, -9.69], ["Al", -9.64, -1.04, -7.3], ["Al", -9.29, 0.71, -9.7], ["Al", -11.31, 2.25, -7.1], ["Al", -2.19, -5.08, -7.17], ["Al", -7.02, 4.0, -11.97], ["Al", -8.11, 5.06, -9.65], ["Al", -12.1, -6.06, -1.25], ["Al", -11.04, -2.13, -4.92], ["Al", -9.93, -6.97, -2.48], ["Al", -10.05, -5.07, -4.81], ["Al", -7.91, 0.99, -7.29], ["Al", -6.94, -3.94, -4.87], ["Al", -7.98, -1.05, -4.92], ["Al", -4.11, -1.13, -7.09], ["Al", -16.0, -5.09, -4.88], ["Al", -5.05, 2.1, -7.29], ["Al", -10.14, 5.15, -7.32], ["Al", -4.01, -5.19, -4.83], ["Al", -5.1, -4.05, -2.44], ["Al", -14.28, -5.19, -2.52], ["Al", -19.1, 2.16, -4.81], ["Al", -2.18, -1.11, -4.77], ["Al", -5.96, 6.15, -6.08], ["Al", -17.15, 4.04, -4.68], ["Al", -15.93, -1.04, -2.58], ["Al", -16.13, 1.03, -4.84], ["Al", -17.3, 2.41, -2.41], ["Al", -8.07, -5.02, -2.43], ["Al", -13.11, 2.2, -4.8], ["Al", -13.19, 4.11, -7.24], ["Al", -14.12, 5.09, -4.74], ["Al", -14.18, 1.08, -2.26], ["Al", -13.0, -3.9, 0.05], ["Al", -12.75, -2.5, -2.41], ["Al", -14.06, -1.0, -0.1], ["Al", -12.18, -0.08, -3.59], ["Al", -11.2, 4.11, -4.67], ["Al", -9.94, -1.02, -2.41], ["Al", -9.96, 0.84, -4.83], ["Al", -11.22, 2.24, -2.38], ["Al", -9.05, 3.07, -6.04], ["Al", -8.21, 7.02, -7.28], ["Al", -6.93, 2.06, -4.78], ["Al", -6.91, 3.99, -7.42], ["Al", -8.17, 5.19, -4.76], ["Al", -12.0, -6.14, 3.5], ["Al", -11.06, -2.05, -0.04], ["Al", -15.76, 5.11, -2.38], ["Al", -9.87, -5.07, 0.03], ["Al", -11.03, -3.89, 2.37], ["Al", -8.22, 1.02, -2.46], ["Al", -6.97, -3.97, -0.02], ["Al", -6.98, -2.14, -2.52], ["Al", -8.21, -0.93, 0.03], ["Al", -6.04, 0.02, -1.23], ["Al", -5.02, 3.95, -4.87], ["Al", -4.02, -1.17, -2.56], ["Al", -3.96, 0.93, -4.84], ["Al", -5.13, 2.16, -2.52], ["Al", -2.18, 0.79, -2.58], ["Al", -7.04, 8.25, -4.83], ["Al", -2.13, -1.05, -0.09], ["Al", -14.08, 7.14, -2.42], ["Al", -5.04, -2.12, 0.04], ["Al", -10.07, 7.04, -4.82], ["Al", -11.19, 8.15, -2.47], ["Al", -11.24, 4.04, -0.18], ["Al", -13.03, -10.01, -9.62], ["Al", -10.07, 1.04, -0.08], ["Al", -14.22, -6.96, -9.69], ["Al", -8.18, 6.85, -2.49], ["Al", -7.09, 2.16, 0.0], ["Al", -7.06, 4.02, -2.48], ["Al", -11.14, -3.98, -12.08], ["Al", -17.04, 3.96, 0.02], ["Al", -3.95, 5.21, -2.52], ["Al", -15.85, 1.02, 0.05], ["Al", -8.15, -0.94, -14.45], ["Al", -11.15, -8.08, -9.66], ["Al", -16.02, -0.89, -12.05], ["Al", -10.01, -11.1, -9.62], ["Al", -11.13, -10.0, -7.2], ["Al", -8.18, -5.09, -12.04], ["Al", -7.04, -9.94, -9.65], ["Al", -3.89, 0.91, 0.08], ["Al", -8.12, -7.0, -9.64], ["Al", -2.95, 3.02, -1.25], ["Al", -17.09, -8.01, -9.7], ["Al", -3.85, -6.93, -11.96], ["Al", -12.91, -1.97, 2.3], ["Al", -5.08, -3.86, -12.02], ["Al", -14.07, -11.07, -7.21], ["Al", -19.0, -3.9, -9.69], ["Al", -18.84, -2.08, -12.05], ["Al", -14.13, -13.06, -4.86], ["Cu", -18.16, -6.0, -8.34], ["Cu", -15.08, -2.99, -10.88], ["Cu", -15.09, -3.04, -8.47], ["Cu", -15.12, -9.04, -6.03], ["Cu", -3.14, -3.07, -8.41], ["Cu", -12.12, -6.04, -8.46], ["Cu", -12.1, -6.05, -6.06], ["Cu", -9.06, -3.11, -10.84], ["Cu", -9.07, -3.19, -8.42], ["Cu", -7.72, -1.45, -9.49], ["Cu", -9.08, -9.02, -6.01], ["Cu", -15.24, 3.07, -8.43], ["Cu", -6.05, -6.04, -8.43], ["Cu", -6.06, -6.08, -6.02], ["Cu", -18.17, 0.12, -6.06], ["Cu", -15.08, -3.09, -6.05], ["Cu", -15.0, -3.08, -3.66], ["Cu", -12.15, 0.03, -5.97], ["Cu", -9.05, 3.01, -10.85], ["Cu", -9.16, 3.01, -8.42], ["Cu", -6.93, 2.32, -9.42], ["Cu", -12.09, -6.06, -3.64], ["Cu", -10.73, -4.33, -2.39], ["Cu", -9.02, -3.1, -6.04], ["Cu", -9.02, -3.02, -3.65], ["Cu", -6.91, -2.06, -7.08], ["Cu", -5.92, 0.02, -8.41], ["Cu", -5.99, 0.08, -6.0], ["Cu", -17.04, -1.93, -4.82], ["Cu", -6.1, -6.08, -3.63], ["Cu", -12.13, 6.1, -6.06], ["Cu", -5.17, -2.07, -4.84], ["Cu", -3.1, -3.14, -5.99], ["Cu", -3.1, -3.17, -3.63], ["Cu", -13.49, -7.78, -2.4], ["Cu", -6.09, 6.17, -8.44], ["Cu", -15.2, 3.12, -6.02], ["Cu", -15.13, 3.02, -3.59], ["Cu", -15.01, -3.07, -1.27], ["Cu", -3.01, 3.05, -3.62], ["Cu", -12.05, -0.01, -1.26], ["Cu", -9.09, 3.03, -3.67], ["Cu", -12.0, -5.98, 1.14], ["Cu", -8.99, -2.99, -1.21], ["Cu", -9.0, -2.99, 1.21], ["Cu", -6.07, 0.01, -3.6], ["Cu", -9.1, 9.05, -6.07], ["Cu", -9.07, 9.11, -3.64], ["Cu", -1.2, -1.91, -2.52], ["Cu", -15.08, 3.06, -1.18], ["Cu", -18.13, -6.01, -10.78], ["Cu", -13.0, 2.17, -0.02], ["Cu", -13.04, 4.04, -2.42], ["Cu", -17.09, -4.04, -12.03], ["Cu", -12.12, 6.15, -3.64], ["Cu", -12.11, 6.14, -1.26], ["Cu", -10.11, 5.08, -2.47], ["Cu", -12.03, 0.04, 1.13], ["Cu", -15.08, -9.03, -8.45], ["Cu", -9.09, 3.08, -1.25], ["Cu", -12.18, -6.01, -10.86], ["Cu", -6.03, 6.09, -3.71], ["Cu", -9.07, -3.06, -13.3], ["Cu", -12.05, -12.08, -8.38], ["Cu", -12.03, -12.07, -5.95], ["Cu", -9.11, -9.04, -10.87], ["Cu", -9.11, -9.03, -8.45], ["Cu", -6.04, -6.02, -10.86], ["Cu", -9.03, 3.12, -15.77], ["Cu", -9.05, 3.15, -13.33]]}, "run_times": ["relaxations with the learned potential PET-MAD, and not DFT, 4 runs (210 atoms): 43 to 101 s each on 4 vCPUs (AMD EPYC).", "PBEsol relaxation, in VASP, 8 runs (210 atoms): 405 to 5,987 s each on 32 vCPUs (AMD EPYC, Intel Xeon).", "r²SCAN single point with optical matrix elements, in VASP, 6 runs (210 atoms): 1,344 to 5,294 s each on 32 vCPUs (AMD EPYC, Intel Xeon).", "PBEsol single point with optical matrix elements, in VASP, 6 runs (210 atoms): 1,390 to 2,590 s each on 32 vCPUs (AMD EPYC, Intel Xeon).", "LDA single point with optical matrix elements, in VASP, 6 runs (210 atoms): 1,022 to 2,270 s each on 32 vCPUs (AMD EPYC, Intel Xeon)."]}